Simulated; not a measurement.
{"formula": "Ba6Bi3Sb", "space_group": "P2_1/c", "property": "electric field gradients and quadrupole couplings", "method": {"name": "r²SCAN+rVV10", "program": "dft", "known_error": "In our tests on 74 crystals, 83 quadrupole couplings of various elements lay typically 10% from the measured ones, and within 25% four times in five, though small ones can be far off."}, "notes": ["The gradients are for atoms at rest. Vzz is the tensor's principal value of largest size. A coupling is the size of eQVzz/h, for the isotope's tabulated quadrupole moment Q (Stone, IAEA, INDC(NDS)-0833, 2021, and for Bi arXiv:2503.19488). A site's number counts its element's sites in the structure's order. The gradients are calculated with harder PAW data than usual, which can change the gradients at elements other than Bi by about a tenth.", "Spin–orbit coupling is left out, which can move the gradients at and beside Bi and Sb. In our tests it moved some heavy elements' by next to nothing, and Bi's in Bi₂Se₃ by over half.", "The remaining notes are on the crystal's structure and ground state.", "The ground state's two gaps alone don't show whether spin–orbit coupling has inverted the bands.", "Without spin–orbit coupling, the gap in r²SCAN+rVV10 of a compound of Pb, Bi or Po can be far wider than the real one, as it is in PbTe and Bi₂Te₃.", "With spin–orbit coupling a gap in r²SCAN+rVV10 is usually too narrow, unless the bands are inverted, so it needn't be nearer the real one than the gap without."], "values": {"sites": {"Ba1": {"Vzz_1e21_V_per_m2": -12.6, "asymmetry": 0.53, "isotope": "137Ba", "quadrupole_coupling_size_MHz": 71.7, "highest_NQR_line_MHz": 37.5}, "Ba2": {"Vzz_1e21_V_per_m2": -12.8, "asymmetry": 0.51, "isotope": "137Ba", "quadrupole_coupling_size_MHz": 73.2, "highest_NQR_line_MHz": 38.1}, "Ba3": {"Vzz_1e21_V_per_m2": 12.3, "asymmetry": 0.17, "isotope": "137Ba", "quadrupole_coupling_size_MHz": 70.3, "highest_NQR_line_MHz": 35.3}, "Bi1": {"Vzz_1e21_V_per_m2": 20.6, "asymmetry": 0.34, "Vzz_axis": "at 68° to its shortest bond (to Ba)", "isotope": "209Bi", "quadrupole_coupling_size_MHz": 210, "highest_NQR_line_MHz": 34.7}, "Bi2": {"Vzz_1e21_V_per_m2": -17.4, "asymmetry": 0.57, "Vzz_axis": "towards a neighbouring Ba", "isotope": "209Bi", "quadrupole_coupling_size_MHz": 178, "highest_NQR_line_MHz": 28.8}, "Sb": {"Vzz_1e21_V_per_m2": 8.45, "asymmetry": 0.39, "isotope": "121Sb", "quadrupole_coupling_size_MHz": 111, "highest_NQR_line_MHz": 32.3}}}, "structure": {"cell": {"a": 8.68, "b": 9.332, "c": 14.899, "beta": 125.49}, "sites": [["Ba", "4e", 0.1108, 0.1832, 0.4275], ["Ba", "4e", 0.2457, 0.6869, 0.4255], ["Ba", "4e", 0.4102, 0.0845, 0.2517], ["Bi", "2a", 0, 0, 0], ["Bi", "4e", 0.2209, 0.0826, 0.7493], ["Sb", "2d", 0.5, 0, 0.5]], "relaxed_in": "r²SCAN+rVV10", "starting_structure": "a calculated one from the Alexandria database"}, "ground_state": {"method": "r²SCAN+rVV10", "program": "dft", "energy_above_hull_meV_per_atom": 89, "magnetic_order": "none"}, "notes_on_the_results": {"notes": ["By Löwdin's projections, Bi1's p orbital along the axis of Vzz holds 1.32 electrons, and the two across it 1.34 each on average; Bi2's p orbital along the axis of Vzz holds 1.34 electrons, and the two across it 1.33 each on average. These counts move charge from anions to cations, so they compare only between sites with like neighbours, and to about 0.03 electron. In our tests an imbalance of under 0.2 electron followed the gradient poorly."]}, "run_times": {"this_property": ["r²SCAN+rVV10 single point with electric field gradients (20 atoms, 48 k-points, 800 eV cutoff): 1.8 min on 16 vCPUs (AMD EPYC).", "r²SCAN+rVV10 single point (20 atoms, 48 k-points): 33 s on 16 vCPUs (AMD EPYC).", "Together these used 37 vCPU-minutes."]}}